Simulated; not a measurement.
{"formula": "Cu3SbSe4", "space_group": "I-42m", "property": "relaxed structure and ground state", "method": {"name": "vdW-DF3-opt2", "program": "VASP 6.6.1", "in_general": "The crystal is relaxed with density functional theory in VASP, a plane-wave PAW code, using vdW-DF3-opt2, a nonlocal van der Waals functional, with spin. DFT starts from a learned potential's guess (PET-MAD or PET-OMat) where that lies near the starting structure, and from the starting structure too where the guess goes far. A few collinear magnetic orders are tried wherever a moment survives, and the relaxation keeps the starting symmetry unless such an order lowers it. All this is at 0 K, for perfectly ordered crystals, without zero-point energy, spin–orbit coupling or a Hubbard U. VASP gives the energies, forces and stresses, and our own optimiser moves the atoms and the cell, with the stress corrected for the finite cutoff."}, "values": {"volume_Å3_per_atom": 22.89, "density_g_per_cm3": 5.7, "formation_energy_eV_per_atom": -0.153, "band_gap_eV": 0.0, "magnetic_order": "none"}, "structure": {"cell": {"a": 5.684, "c": 11.337}, "sites": [["Cu", "2a", 0, 0, 0], ["Cu", "4d", 0, 0.5, 0.25], ["Sb", "2b", 0, 0, 0.5], ["Se", "8i", 0.2307, 0.2307, 0.135]], "relaxed_in": "vdW-DF3-opt2", "starting_structure": "a measured one from the Crystallography Open Database", "before_relaxation": {"space_group": "I-42m", "cell": {"a": 5.661, "c": 11.28}, "sites": [["Cu", "2a", 0, 0, 0], ["Cu", "4d", 0, 0.5, 0.25], ["Sb", "2b", 0, 0, 0.5], ["Se", "8i", 0.2421, 0.2421, 0.1313]]}}, "measured": ["Measured at an unlisted temperature: a = 5.661 Å and c = 11.280 Å (Zeitschrift für Kristallographie 209, 685, 1994; COD 8104120). The relaxed volume is 1.3% larger. In the measured cell, the relaxed fractional coordinates put every atom within 0.10 Å of its measured place."], "notes_on_the_results": {"notes": ["Relaxed Cu₃SbSe₄: space group I-42m, 8 atoms in the primitive cell, 22.89 Å³ per atom, 5.70 g/cm³", "Neighbours: Cu1 has 4 Se at 2.40 Å [CuSe₄ tetrahedron, angles 101 to 114°]. Cu2 has 4 Se at 2.40 Å [CuSe₄ tetrahedron, angles 107 to 114°]. Sb has 4 Se at 2.65 Å [SbSe₄ tetrahedron]. Se has 3 Cu at 2.40 Å and 1 Sb at 2.65 Å.", "Formation energy: −0.153 eV per atom, from fcc Cu (space group Fm-3m), rhombohedral Sb (space group R-3m) and trigonal Se (space group P3_121).", "Magnetism: no moments. No lower state came from starting with parallel spins.", "Band gap (vdW-DF3-opt2): none, so it is a metal. The density of states at the Fermi level, averaged over about 0.1 eV, is 0.35 per eV per atom."]}, "run_times": {"this_calculation": ["VASP, vdW-DF3-opt2 single point, 4 runs (8 atoms): from 32 s (147 k-points, light settings) to 63 s (147 k-points, spin-polarised, light settings) on 16 vCPUs, summing to 3.3 min.", "The learned potential PET-OMat, finite-difference Hessian to precondition DFT's relaxation (8 atoms): 8 s on 4 vCPUs (Intel Xeon).", "VASP, vdW-DF3-opt2 relaxation (8 atoms, 147 k-points, 5 steps): 3.1 min on 16 vCPUs (AMD EPYC).", "VASP, vdW-DF3-opt2 single point with band energies (8 atoms, 245 k-points, bands at 70 k-points): 79 s on 16 vCPUs (Intel Xeon).", "Together these used 2.1 vCPU-hours."]}}